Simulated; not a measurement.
{"step": "Si3H8* + F* → SiH3SiH2SiH2* + HF*", "face": "TaSi₂(10-12)", "about": "Part of a network of reactions for the thermal atomic layer deposition of TaSi2 on itself. The slab was cut from the crystal at rev-vdW-DF2's lattice (a = 4.800, c = 6.586 Å), and is 7.6 Å thick, with its lowest 52% of atoms held and Si outermost. In rev-vdW-DF2 it had the lowest surface energy of 24 endings of 6 low-index faces that aren't polar, each in its smallest cell, at chemical potentials midway between those of the film's equilibria with its two neighbouring solids. In rev-vdW-DF2's tests of this slab with Cl, CO and an adatom, a finer k-mesh than the energies' moved an energy of adsorption by up to 0.009 eV (0.6%), a wider cell (where the site was the same) by 0.01 eV (0.7%), and more held layers by 0.06 eV (3.8%), where the percentages are of those energies' mean size.", "method": "Plane-wave PAW DFT in our DFT code. rev-vdW-DF2 made the structures and vibrations, from starts that learned potentials proposed, and r²SCAN+rVV10, optB88-vdW and RPBE are single points on those structures. optB88-vdW is close kin to rev-vdW-DF2, so their agreement shows little, and RPBE has no dispersion, so it binds large fragments too weakly. A star marks what is adsorbed. Each fragment is alone in its cell on a clean face, where a film that grows is crowded and rough. Energies are electronic, with no zero-point energy unless they say so. The slab is Ta27Si60, with its lowest 45 atoms held, in a cell of 1.53 nm² by 25 Å, with a dipole correction. Its k-mesh is 2×2 shifted for structures and 3×3 shifted for energies, which are extrapolated from a Gaussian smearing of 0.2 eV. Each energy had a search for lower electronic states. rev-vdW-DF2's also tested for a magnet, and the other methods have spin only where it found one. Wavenumbers are with the slab held still, so by the reduced mass the stretch of a bond to one of its atoms is too low, by up to about half where that atom is much the lighter. Reactants and products are each at their lowest found, and apart, from runs that aren't among those timed here. For a metal complex that any cycle doses, a whole silane, H2, O2, O3 and N2O, that is only among the forms in which it lands from the gas. Atoms count as bonded within 1.22 times the sum of their covalent radii plus 0.1 Å, and hollows of different stacking aren't told apart.", "search": "The learned potential PET-MAD began 18 scans and 40 guesses with the bonds half made, and refined the lowest, which it also tried at 24 other places. Another learned potential climbed from 32 copies of the lowest tops. A second search began from a low pose of Si3H8* that DFT had relaxed. DFT tried 3 of the lowest paths, and a lower one may exist. Moves between sites and conformers are taken to be faster than the step. One calculator jumped between all these structures, which is the likely cause of any warning on its trajectory's energy.", "known_errors": ["Against 15 barriers of small molecules on Ru, Rh, Ir and NiAl, derived from measurements (three are those of functionals that match molecular beams, one of them RPBE), the mean absolute error was 0.41 eV (46% of the mean size) in rev-vdW-DF2, 0.50 (55%) in r²SCAN+rVV10, 0.35 (39%) in optB88-vdW and 0.16 (18%) in RPBE. On average rev-vdW-DF2 put the 7 from the gas 0.56 eV (77%) too low, the 5 splittings on the surface 0.29 eV (31%) too low and the 3 recombinations 0.28 eV (22%) too high. In rev-vdW-DF2, 29 differences between them of over 0.2 eV (0.87 on average) were 58% off, and 86% had the right sign. So rev-vdW-DF2 missed our pass mark (0.2 eV and 25%, with differences under 50% off and 85% right in sign). RPBE met it. Trends between faces are barely tested. No measured case had a halogen, a precursor or a large ligand, or was on Mo or a silicide.", "A random 162 steps were searched again on PET-MAD alone, about three times as hard and from another seed. In rev-vdW-DF2 its top was over 0.1 eV lower (about 14% of a typical barrier) in 24, and that much higher in 11. Only 10 of the lower ones were converged saddles that lead to the products, and those were at most 0.5 eV lower.", "As a test of the program alone, VASP made r²SCAN+rVV10 single points on the same structures for 1099 steps of smaller fragments without spin. Its barriers differed from our DFT code's by a mean 0.004 eV (0.6% of their mean size), and by at most 0.03."], "outcome": "On the lowest proposed path DFT couldn't converge this step's saddle, so the barrier is only an estimate, which may be too high or too low. The top is no stationary point: DFT relaxed it with its reacting coordinates held where PET-MAD's path was highest, and with springs on any other bond within the adsorbate that was about to part. ", "reaction_energy_eV": {"rev-vdW-DF2": 0.34, "r²SCAN+rVV10": 0.33, "optB88-vdW": 0.53, "RPBE": 0.47, "range": "0.20 eV, 48% of their mean size (0.20 eV without RPBE)", "signs": "agree"}, "in_rev-vdW-DF2": {"apart": {"Si3H8*": "Si to 1 Si and 2 Ta; H to 1 Ta (×2)", "F*": "F to 1 Si", "HF*": "no bond to the slab", "SiH3SiH2SiH2*": "Si to 1 Si and 1 Ta; H to 1 Ta (×3); Si to 1 Si and 2 Ta"}, "at_the_top": {"bonds_to_the_slab_Å": {"Si1–Ta(s)": [2.63, 2.85], "Si1–Si(s)": [2.71], "H2–Ta(s)": [1.95], "H3–Ta(s)": [2.09], "F12–Ta(s)": [2.32]}, "own_bonds_Å": {"Si1–H2": 1.67, "Si1–H4": 1.51, "Si1–Si5": 2.38, "Si5–H6": 1.5, "Si5–H7": 1.5, "Si5–Si8": 2.36, "Si8–H9": 1.49, "Si8–H10": 1.5, "Si8–H11": 1.5}, "bader_charge_e": -0.93, "bader_charges_e": {"Si1": 0.88, "Si5": 1.28, "Si8": 1.95, "F12": -0.71}, "work_function_eV": {"clean": 4.94, "with_it": 4.89}, "d_band_centre_of_the_bonded_atoms_when_clean_eV": 0.6, "largest_move_of_a_slab_atom_Å": 0.21, "wavenumbers_cm-1": "1137i 39 49 71 90 117 144 170 177 212 250 287 369 376 393 443 483 500 530 608 655 675 687 839 889 898 917 918 1252 1329 1995 2096 2116 2127 2134 2156", "structure_Å": "Si1 0.00 0.00 1.22; H2 0.98 -1.35 1.22; H3 -1.17 1.66 0.49; H4 -1.21 -0.65 1.87; Si5 1.17 1.10 2.97; H6 0.37 0.90 4.22; H7 1.18 2.57 2.67; Si8 3.36 0.31 3.35; H9 4.35 1.38 3.05; H10 3.50 -0.12 4.78; H11 3.65 -0.88 2.48; F12 -2.28 2.31 0.68; Ta(s) -0.09 1.06 -1.19; Ta(s) 1.23 -1.75 -0.67; Si(s) 2.31 0.68 -0.03; Ta(s) -3.14 2.27 -1.48"}}, "run_times": ["a search for a fragment's poses with the learned potential PET-MAD (98 atoms): 548 s on 16 vCPUs (AMD EPYC).", "a search for a step's saddles with the learned potential PET-MAD, 2 runs (99 atoms): 2,464 to 2,786 s each on 16 vCPUs (AMD EPYC, Intel Xeon).", "rev-vdW-DF2 search for a saddle and its ends in our DFT code, with the learned potential PET-MAD choosing the steps, 3 runs (99 atoms): 1,174 to 13,700 s each on 16 vCPUs (AMD EPYC, Intel Xeon).", "rev-vdW-DF2 relaxation of a slab in our DFT code (87 atoms): 36 s on 16 vCPUs (AMD EPYC).", "rev-vdW-DF2 single point on a slab in our DFT code, with a search for lower electronic states, 3 runs (87 to 99 atoms): 24 to 1,024 s each on 16 vCPUs (AMD EPYC, Intel Xeon).", "r²SCAN+rVV10 single point on a slab in our DFT code, with a search for lower electronic states, 2 runs (87 to 99 atoms): 135 to 973 s each on 16 vCPUs (AMD EPYC, Intel Xeon).", "optB88-vdW single point on a slab in our DFT code, with a search for lower electronic states, 2 runs (87 to 99 atoms): 43 to 87 s each on 16 vCPUs (AMD EPYC).", "RPBE single point on a slab in our DFT code, with a search for lower electronic states, 2 runs (87 to 99 atoms): 48 to 74 s each on 16 vCPUs (AMD EPYC, Intel Xeon).", "searches for saddles and their ends with a learned potential, and not DFT (99 atoms): 24 s on one shared H100.", "rev-vdW-DF2 relaxation of a held top in our DFT code, with the learned potential PET-MAD choosing the steps (99 atoms): 159 s on 16 vCPUs (AMD EPYC).", "rev-vdW-DF2 force constants of an adsorbate by finite differences in our DFT code, 2 runs (99 atoms): 719 to 1,349 s each on 16 vCPUs (AMD EPYC, Intel Xeon)."]}